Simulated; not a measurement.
{"formula": "Tl2Zn3RhF12", "space_group": "C2/m", "property": "relaxed structure and formation energy", "method": {"name": "r²SCAN", "program": "our DFT code", "known_error": "On oxides and halides in our tests, it missed measured formation enthalpies by 0.07 eV per atom and volumes by 1% on average. Its competing phases and elements may have used any of our builds. Put on one zero, their energies agreed within 0.13 meV per atom in nine of ten, but about one magnetic run in fifty ended in another state."}, "notes": ["A learned potential took the relaxation's first steps, and DFT finished it. No distortion of lower symmetry was looked for, except any that an order of spins or orbitals brings, so the crystal may be unstable against one.", "The values with spin–orbit coupling rest on a further run, with no atom moved and the spins started along c. All the others leave it out. In our tests on six compounds, our DFT code and VASP differed by 0.01 eV per atom on average in the coupling's effect on the formation energy.", "The hull is built from a list of measured and predicted phases of these elements, in the same method. Most of those were relaxed by a learned potential and then loosely by DFT, which in a few left the potential's cell as it was.", "In our tests the cohesive energies of 22 transition metals missed by 0.4 eV per atom on average, and a compound carries its elements' errors in proportion.", "Without spin–orbit coupling, which lowers free atoms of Tl, Pb, Bi and Po, the cohesive energy is too high.", "A label such as Zn1 counts that element's sites, in the structure's order.", "The formation energy is relative to hcp Tl, hcp Zn, fcc Rh and F₂ molecules.", "Our list of phases has no other structure of this formula, so none was compared.", "The magnetic orders were compared without spin–orbit coupling, which is strong on Rh, and can change which is lowest.", "r²SCAN can choose the wrong magnetic order, or give one to a crystal that really has none."], "caution": "Some of these results are doubtful; see the notes after them.", "structure": {"cell": {"a": 12.601, "b": 7.316, "c": 7.549, "beta": 124.15}, "sites": [["Tl", "4i", 0.3636, 0, 0.7158], ["Zn", "2a", 0, 0, 0], ["Zn", "4e", 0.25, 0.25, 0], ["Rh", "2c", 0, 0, 0.5], ["F", "4i", 0.07, 0, 0.3262], ["F", "4i", 0.3194, 0, 0.0459], ["F", "8j", 0.1228, 0.1849, 0.6673], ["F", "8j", 0.1262, 0.196, 0.0727]], "relaxed_in": "r²SCAN", "before_relaxation": {"source": "a calculated one from the Alexandria database", "space_group": "R-3m", "cell": {"a": 7.341, "c": 19.176}, "sites": [["Tl", "6c", 0, 0, 0.4028], ["Zn", "9d", 0.5, 0, 0.5], ["Rh", "3a", 0, 0, 0], ["F", "18h", 0.1279, 0.8721, 0.9435], ["F", "18h", 0.1351, 0.8649, 0.191]]}}, "values": {"formation_energy_eV_per_atom": -2.215, "energy_above_hull_meV_per_atom": 51, "cohesive_energy_eV_per_atom": 3.58, "band_gap_eV": 0.1, "gap_is_direct": true, "least_direct_gap_eV": 0.1, "density_g_per_cm3": 5.4, "volume_Å3_per_atom": 16.0, "magnetic_order": "ferromagnetic", "kind_of_order_is_decided_in_this_method": false, "net_moment_μB_per_formula_unit": 1.0, "formation_energy_with_spin_orbit_eV_per_atom": -2.193, "band_gap_with_spin_orbit_eV": 0.1, "dimensions_of_bonding": 3, "is_polar": false, "nearest_neighbours_Å": {"Rh–F": 1.9, "Zn–F": 1.96, "Tl–F": 2.7}, "neighbours": {"Tl": "6 F at 2.70 to 3.18 Å [1 more F at 3.33 Å]", "Zn1 and Zn2": "6 F at 1.96 to 2.14 Å [ZnF₆ octahedron, angles 84 to 96°]", "Rh": "6 F (4 at 1.90 and 2 at 1.95 Å) [RhF₆ octahedron, angles 87 to 93°]", "F1 and F3": "1 Rh at 1.90 to 1.95 Å, 1 Zn at 2.10 to 2.14 Å (Rh–F–Zn 137 to 138°) and 1 Tl at 3.15 to 3.18 Å", "F2 and F4": "2 Zn at 1.96 to 1.98 Å (135 to 136° apart) and 1 Tl at 2.70 to 2.84 Å"}, "shortest_distances_of_other_pairs_Å": {"Zn–Zn": 3.64, "Tl–Zn": 3.67, "Tl–Tl": 3.7, "Zn–Rh": 3.76, "Tl–Rh": 3.91}, "lowest_mixture_of_other_formulas": [{"formula": "ZnF2", "space_group": "P4_2/mnm", "share_of_atoms": 0.5, "formation_energy_eV_per_atom": -2.591, "structure_is_from": "the Materials Project"}, {"formula": "Tl2RhF7", "space_group": "P2_1/c", "share_of_atoms": 0.278, "formation_energy_eV_per_atom": -1.955, "structure_is_by_analogy": true}, {"formula": "Tl3RhF6", "space_group": "C2/m", "share_of_atoms": 0.139, "formation_energy_eV_per_atom": -1.935, "structure_is_by_analogy": true}, {"formula": "TlRhF4", "space_group": "C2/c", "share_of_atoms": 0.083, "formation_energy_eV_per_atom": -1.897, "structure_is_from": "OQMD"}], "energy_above_that_mixture_meV_per_atom": 51}, "notes_on_the_results": {"notes": ["Another state ties with parallel spins, which are shown by convention.", "The crystal's relaxation moved far from the starting structure.", "The crystal's relaxation began in space group R-3m with 18 atoms in the primitive cell, and didn't keep that symmetry.", "Through its 6 F, Tl shares faces with 2 Zn and 1 Rh, and corners with 3 Zn. Through its 6 F, Zn1 shares corners with 6 Tl, 4 Zn (Zn–F–Zn 135°) and 2 Rh. Through its 6 F, Zn2 shares faces with 2 Tl, and corners with 4 Zn (Zn–F–Zn 135 to 136°) and 2 Rh. Through its 6 F, Rh shares faces with 2 Tl, and corners with 6 Zn.", "The magnetic order is undecided, since the lowest states are too close to rank with confidence.", "The starting structure's symmetry leaves electrons in a partly filled degenerate level, so strains that split it were tried too, and led to this state.", "The band gap is direct, at the zone-boundary point k = (0, 0, 0.5). Both edges of the gap belong to the minority spin. The valence bands are as high at Γ, to within 0.01 eV. Here k is in the reciprocal axes of the conventional cell.", "Spin–orbit coupling changes the gap by at most a third, and on average narrows the direct gaps by under a third of the least one, so the bands are taken not to be inverted by it.", "Without a U, the gap in r²SCAN of a compound with moments on an open d shell can be several times too narrow."]}, "run_times": {"relaxation_and_ground_state": ["The learned potential PET-MAD, first guess at the structure, which DFT may not use (18 atoms): 16 s on 4 vCPUs (AMD EPYC).", "Our DFT code, r²SCAN single point, 3 runs (18 atoms, spin-polarised): from 33 s (50 k-points, light settings) to 60 s (50 k-points) on 4 vCPUs (Intel Xeon), summing to 2.2 min.", "Our DFT code, r²SCAN single point (36 atoms, 32 k-points, spin-polarised, light settings): 23 s on 16 vCPUs (Intel Xeon).", "Our DFT code, r²SCAN relaxation, 2 runs (18 atoms, spin-polarised): 1.7 min (7×7×7 k-mesh, 2 steps) and 2.8 min (5×5×5 k-mesh, 10 steps) on 16 vCPUs (Intel Xeon).", "Our DFT code, r²SCAN single point, 3 runs (18 atoms, light settings): from 12 s (4×4×4 k-mesh) to 31 s (50 k-points, spin-polarised) on 4 vCPUs (Intel Xeon), summing to 70 s.", "Our DFT code, r²SCAN single point, 3 runs (36 atoms, 32 k-points, spin-polarised, light settings): 19 to 33 s each on 16 vCPUs (Intel Xeon), summing to 71 s.", "Our DFT code, r²SCAN relaxation, 5 runs (spin-polarised): from 18 s (18 atoms, 5×5×5 k-mesh, 2 steps) to 2.3 min (36 atoms, 36 k-points, 17 steps) on 16 vCPUs (Intel Xeon), summing to 5.7 min.", "Our DFT code, r²SCAN single point with band energies, 3 runs (18 atoms, spin-polarised): from 17 s (5×5×5 k-mesh, bands at 10 k-points) to 33 s (5×5×5 k-mesh, bands at 116 k-points) on 16 vCPUs (Intel Xeon), summing to 74 s.", "Our DFT code, r²SCAN+SOC single point with band energies, 2 runs (18 atoms, 48 k-points): 42 s (bands at 14 k-points) and 93 s (with a search for the band edges over many further k-points) on 16 vCPUs (Intel Xeon).", "Together these used 4.3 vCPU-hours."]}}